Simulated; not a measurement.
{"material": "amorphous Si₅₁H₄₉ at 1.760 g/cm³", "family": "covalent amorphous films", "design": {"base": "Si", "second": "H", "second_percent": 49, "third": null, "third_percent": 0, "fourth": null, "fourth_percent": 0, "packing": 87}, "nominal_atomic_percent": {"H": 49.0, "Si": 51.0}, "method": "One cell of this glass, which learned potentials quenched from the melt and DFT then relaxed. One cell's values scatter about the glass's. Springs hindered gas molecules from forming while it was hot, and where there is Si they also hinder any O from bonding to C or H. The density is an input. So fast a quench leaves far more dangling bonds than a real film has, and the composition may really crystallise or unmix. VASP then calculated the cells in r²SCAN+rVV10 at one k-point, without spin. A cell counts as relaxed if no force is over 0.15 eV/Å. A learned potential proposes how the ions follow a strain or a field, and directions in which it slides are pinned. That can leave one cell's modulus a fifth too high. The moduli are Voigt's averages, an upper bound. Neighbours are counted within 0.4 Å of the sum of their covalent radii but not across four-membered rings, and their means are over the atoms other than hydrogen. The mean bond length averages each kind of bond's median, and leaves out bonds to hydrogen. The formation energy is from the elements' crystals and molecules, whose runs had their own cutoff and k-meshes, with no correction. The electrons' responses are plain r²SCAN's. The spectrum is of independent electrons on a finer mesh, with the empty bands raised by HSE06's shift. The index is at 633 nm, from ε∞ in a finite field, with that spectrum's dispersion. A defect's absorption can pull a cell's index below √ε∞.", "check_against_measurements": {"summary": "Against measurements on deposited films, at their measured densities, this method's mean error, and its root-mean-square error in a change, were: Young's modulus 15% high and 31% (9 cases, and 4 with no value); index 31% high and 76% (10 cases, and 7 with no value); dielectric constant κ 4% low and 23% (13 cases, and 1 with no value). Over amorphous materials of all sorts, they were 1% high and 2% for 50 bond lengths, and 1% high and 13% for 53 coordination numbers. The index did no better than predicting no change. No formation energy or thermal conductivity was compared.", "properties": {"Young's modulus": {"bar": "missed, with an error in a change of 31%, against a bar of 22% and 143% for predicting no change", "least_change_taken_as_resolved": "37%"}, "dielectric constant κ": {"bar": "missed, with an error in a change of 23%, against a bar of 15% and 40% for predicting no change", "least_change_taken_as_resolved": "27%"}, "mean bond length": {"bar": "missed, with an error in a change of 2.7% among films, against a bar of 2% and 22% for predicting no change", "least_change_taken_as_resolved": "4%"}, "mean coordination number": {"bar": "missed, with an error in a change of 13% (15% among films), against a bar of 10% and 69% for predicting no change", "least_change_taken_as_resolved": "17%"}}, "failed": {"refractive index": "an error in a change of 76%, against a bar of 3.5% and 18% for predicting no change"}}, "atoms_in_the_cell": {"H": 74, "Si": 77}, "density_g_per_cm3": 1.76, "youngs_modulus_gpa": 43.485, "mean_coordination": 3.987, "mean_bond_length_angstrom": 2.332, "formation_energy_ev_per_atom": 0.154, "pressure_gpa": 2.006, "static_dielectric_constant": 8.772, "refractive_index": 2.92, "bulk_modulus_gpa": 33.714, "shear_modulus_gpa": 16.92, "electronic_dielectric_constant": 7.083, "hse06_gap_between_levels_at_gamma_ev": 1.172, "failures": [], "structure_from_the_learned_potential": {"cubic_cell_side_angstrom": 12.828, "positions_angstrom": {"H": [[1.434, 3.442, 9.615], [2.086, 12.188, 5.909], [8.222, 9.285, 2.542], [10.216, 0.211, 10.945], [10.939, 6.904, 12.014], [7.991, 1.333, 9.95], [7.565, 10.069, 12.565], [0.192, 5.985, 11.236], [8.25, 7.262, 0.307], [10.13, 9.023, 1.507], [1.6, 8.384, 10.7], [10.587, 4.541, 10.743], [9.84, 6.703, 1.676], [9.2, 4.994, 0.383], [12.264, 6.763, 8.867], [8.967, 9.82, 5.577], [5.292, 10.646, 0.147], [9.451, 8.11, 4.296], [11.218, 7.906, 10.019], [12.469, 0.373, 8.967], [5.739, 5.818, 7.522], [9.618, 9.214, 11.708], [2.004, 6.061, 5.012], [3.517, 8.958, 0.564], [11.644, 11.429, 11.657], [1.314, 4.346, 4.529], [0.982, 12.52, 11.976], [9.128, 8.057, 6.834], [3.03, 10.867, 12.213], [4.336, 12.296, 2.363], [1.626, 1.385, 7.101], [11.85, 12.823, 5.123], [8.027, 1.11, 1.375], [3.662, 9.127, 7.022], [2.721, 6.66, 9.064], [6.83, 6.903, 9.829], [4.484, 5.596, 10.275], [3.624, 6.714, 12.369], [6.154, 0.393, 2.668], [8.988, 3.296, 2.562], [7.092, 12.191, 10.341], [4.063, 4.915, 5.649], [8.255, 0.434, 12.236], [3.379, 1.695, 2.087], [6.848, 11.043, 1.771], [5.459, 0.06, 9.471], [3.436, 5.112, 3.398], [9.219, 7.113, 9.636], [12.583, 2.924, 7.302], [6.496, 8.877, 7.77], [2.311, 10.428, 9.78], [3.08, 3.199, 3.463], [1.697, 9.146, 5.412], [12.035, 3.998, 5.22], [2.065, 1.685, 10.773], [8.958, 2.838, 11.542], [5.058, 10.77, 8.027], [8.954, 0.479, 8.064], [1.047, 11.542, 8.001], [10.879, 2.198, 10.192], [11.12, 2.778, 12.453], [10.738, 0.958, 6.894], [12.754, 3.519, 10.884], [4.775, 3.46, 2.57], [5.096, 7.539, 10.951], [4.665, 9.121, 2.791], [6.843, 7.117, 2.486], [7.595, 2.084, 4.114], [1.837, 8.662, 8.316], [12.107, 9.551, 0.383], [9.669, 9.53, 9.342], [0.01, 10.237, 6.97], [8.392, 5.837, 11.209], [2.18, 3.94, 11.439]], "Si": [[9.499, 12.474, 12.111], [12.46, 0.844, 1.76], [2.19, 5.82, 7.945], [2.541, 0.346, 4.882], [0.541, 1.455, 3.897], [7.91, 2.701, 10.506], [1.761, 7.541, 2.634], [10.627, 12.294, 1.297], [0.551, 8.996, 12.042], [1.541, 11.127, 1.981], [4.589, 4.185, 9.808], [5.249, 3.541, 5.791], [11.112, 9.23, 9.379], [0.068, 6.31, 1.602], [8.016, 6.472, 9.058], [9.883, 10.723, 6.316], [11.607, 9.42, 7.155], [8.142, 5.862, 12.662], [10.421, 3.702, 2.646], [9.318, 12.296, 3.205], [4.517, 1.27, 6.036], [8.371, 12.014, 7.64], [6.758, 4.62, 4.288], [4.352, 9.867, 4.054], [3.804, 6.362, 2.703], [4.094, 8.352, 5.823], [6.374, 8.198, 5.517], [6.585, 1.316, 1.594], [2.571, 3.861, 0.04], [5.204, 1.213, 12.495], [2.104, 9.141, 0.983], [12.436, 10.658, 10.67], [3.148, 6.246, 5.924], [2.93, 1.647, 7.786], [4.624, 12.688, 10.675], [5.892, 4.355, 7.875], [3.144, 1.663, 0.622], [11.073, 11.674, 4.584], [11.491, 2.783, 4.545], [1.392, 0.098, 0.516], [12.738, 6.088, 7.637], [11.73, 2.859, 0.98], [5.865, 3.158, 11.461], [12.008, 7.489, 5.907], [6.449, 10.472, 4.833], [1.619, 3.419, 3.416], [6.232, 3.531, 2.255], [9.953, 1.839, 5.995], [5.966, 6.77, 3.651], [8.052, 4.175, 8.734], [5.934, 9.815, 8.767], [8.678, 10.354, 11.621], [3.298, 11.736, 3.266], [6.162, 4.777, 0.276], [10.804, 6.008, 2.561], [8.7, 5.335, 5.496], [0.699, 12.191, 9.284], [12.586, 10.334, 3.378], [0.72, 8.521, 4.478], [2.57, 0.608, 9.877], [0.766, 4.16, 1.38], [11.493, 3.547, 10.12], [2.607, 3.706, 8.755], [11.217, 10.033, 1.561], [12.404, 6.897, 12.233], [10.208, 6.857, 4.586], [4.654, 8.82, 10.373], [7.676, 11.017, 9.643], [7.72, 10.633, 2.906], [11.748, 4.021, 7.869], [8.228, 0.894, 4.746], [9.573, 3.836, 7.045], [7.972, 7.112, 6.827], [2.508, 8.973, 9.593], [4.036, 5.647, 0.498], [6.614, 12.535, 6.043], [4.434, 10.666, 11.766]]}}, "structure_relaxed_by_dft": {"cubic_cell_side_angstrom": 12.828, "positions_angstrom": {"H": [[1.444, 3.434, 9.601], [2.081, 12.088, 5.84], [8.3, 9.203, 2.452], [10.293, 0.207, 10.945], [10.926, 6.941, 11.995], [7.945, 1.301, 9.951], [7.629, 10.068, 12.617], [0.207, 5.991, 11.23], [8.297, 7.236, 0.186], [10.163, 9.019, 1.401], [1.584, 8.272, 10.694], [10.611, 4.535, 10.754], [9.819, 6.707, 1.678], [9.179, 4.943, 0.464], [12.177, 6.709, 8.846], [8.943, 9.775, 5.639], [5.348, 10.668, 0.123], [9.449, 8.142, 4.31], [11.213, 7.88, 10.027], [12.488, 0.386, 8.969], [5.756, 5.779, 7.46], [9.689, 9.218, 11.702], [1.965, 6.351, 5.141], [3.553, 8.971, 0.533], [11.655, 11.386, 11.647], [1.399, 4.422, 4.526], [0.91, 12.55, 11.956], [9.097, 8.032, 6.827], [3.061, 10.953, 12.229], [4.307, 12.322, 2.221], [1.619, 1.38, 7.053], [11.816, 12.801, 5.096], [8.035, 1.114, 1.35], [3.673, 9.613, 6.983], [2.519, 6.583, 9.25], [6.815, 6.848, 9.864], [4.48, 5.624, 10.242], [3.534, 6.682, 12.438], [6.144, 0.374, 2.628], [8.991, 3.322, 2.662], [7.092, 12.174, 10.392], [4.194, 5.638, 5.636], [8.312, 0.468, 12.239], [3.344, 1.648, 2.092], [6.872, 10.994, 1.749], [5.532, 0.17, 9.459], [3.423, 5.096, 3.511], [9.216, 7.036, 9.634], [12.57, 2.873, 7.288], [6.455, 8.905, 7.811], [2.335, 10.414, 9.788], [3.119, 3.212, 3.337], [1.666, 9.169, 5.396], [12.054, 4.022, 5.241], [2.085, 1.67, 10.749], [8.946, 2.862, 11.504], [5.045, 10.841, 8.216], [8.977, 0.449, 8.088], [1.053, 11.53, 7.976], [10.888, 2.175, 10.23], [11.123, 2.749, 12.474], [10.721, 0.947, 6.875], [12.78, 3.502, 10.879], [4.726, 3.447, 2.481], [5.116, 7.549, 11.079], [4.616, 9.071, 2.778], [6.81, 7.146, 2.572], [7.55, 2.008, 4.095], [1.851, 8.601, 8.333], [12.178, 9.59, 0.381], [9.712, 9.59, 9.351], [0.041, 10.178, 6.945], [8.45, 5.657, 11.195], [2.196, 3.944, 11.43]], "Si": [[9.549, 12.492, 12.111], [12.508, 0.865, 1.794], [2.164, 5.814, 8.011], [2.576, 0.311, 4.889], [0.612, 1.488, 3.916], [7.889, 2.689, 10.476], [1.771, 7.528, 2.619], [10.677, 12.323, 1.309], [0.598, 9.0, 12.011], [1.537, 11.108, 1.96], [4.6, 4.217, 9.752], [4.979, 3.484, 5.744], [11.14, 9.204, 9.374], [0.043, 6.33, 1.595], [7.987, 6.423, 9.055], [9.892, 10.669, 6.356], [11.637, 9.364, 7.146], [8.165, 5.805, 12.637], [10.43, 3.713, 2.682], [9.312, 12.235, 3.186], [4.582, 1.206, 6.046], [8.391, 11.973, 7.677], [6.624, 4.555, 4.356], [4.398, 9.929, 3.984], [3.779, 6.314, 2.755], [4.038, 8.652, 5.902], [6.293, 8.184, 5.578], [6.587, 1.324, 1.573], [2.551, 3.827, 0.039], [5.192, 1.237, 12.482], [2.141, 9.122, 0.968], [12.466, 10.656, 10.644], [3.109, 6.561, 6.067], [2.937, 1.634, 7.726], [4.672, 12.72, 10.637], [5.837, 4.293, 7.759], [3.127, 1.633, 0.623], [11.051, 11.628, 4.595], [11.546, 2.787, 4.566], [1.38, 0.08, 0.49], [12.71, 6.036, 7.631], [11.713, 2.858, 1.002], [5.841, 3.183, 11.433], [11.998, 7.433, 5.886], [6.529, 10.383, 4.791], [1.667, 3.468, 3.412], [6.205, 3.534, 2.255], [9.949, 1.821, 5.956], [5.917, 6.741, 3.709], [7.986, 4.128, 8.672], [5.926, 9.816, 8.851], [8.732, 10.352, 11.658], [3.322, 11.777, 3.192], [6.153, 4.779, 0.27], [10.788, 6.028, 2.572], [8.625, 5.319, 5.476], [0.727, 12.198, 9.259], [12.577, 10.304, 3.374], [0.713, 8.495, 4.462], [2.604, 0.614, 9.831], [0.75, 4.174, 1.385], [11.504, 3.524, 10.125], [2.621, 3.675, 8.733], [11.239, 10.033, 1.534], [12.397, 6.91, 12.216], [10.154, 6.853, 4.596], [4.632, 8.789, 10.44], [7.693, 10.997, 9.7], [7.763, 10.53, 2.852], [11.726, 3.964, 7.859], [8.215, 0.835, 4.728], [9.549, 3.821, 7.015], [7.926, 7.093, 6.844], [2.494, 8.944, 9.622], [4.01, 5.609, 0.539], [6.635, 12.409, 6.048], [4.458, 10.704, 11.758]]}}, "run_times": ["melt and quenches on learned NEPs in LAMMPS, and an anneal on PET-MAD-S 1.6, 6 runs (151 atoms): 4,436 to 7,321 s each on 4 vCPUs (AMD EPYC, Intel Xeon).", "r²SCAN+rVV10 relaxation in VASP, 6 runs (151 atoms): 380 to 1,554 s each on 16 vCPUs (AMD EPYC, Intel Xeon).", "r²SCAN response to a field in VASP, 4 runs (151 atoms): 523 to 1,270 s each on 16 vCPUs (AMD EPYC, Intel Xeon).", "r²SCAN+rVV10 force constants in VASP, 3 runs (151 atoms): 516 to 807 s each on 16 vCPUs (AMD EPYC).", "r²SCAN+rVV10 elastic constants in VASP, 6 runs (151 atoms): 769 to 1,863 s each on 16 vCPUs (AMD EPYC, Intel Xeon).", "HSE06 levels in VASP, 4 runs (151 atoms): 65 to 123 s each on 16 vCPUs (AMD EPYC, Intel Xeon).", "r²SCAN optical spectrum in VASP, 4 runs (151 atoms): 467 to 671 s each on 16 vCPUs (AMD EPYC).", "r²SCAN+rVV10 force constants in VASP, with no result: 685 s on 16 vCPUs (AMD EPYC)."]}